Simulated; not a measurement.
{"formula": "Ca3LaAl8", "space_group": "P3m1", "property": "plasma frequency and Fermi velocity", "method": {"name": "r²SCAN", "program": "The DFT code and BoltzTraP2 26.3.1", "known_error": "In our tests on 28 metals, its plasma frequencies missed the measured ones by 13% in the median and were mostly too high, most of all in the magnets Fe and FeSn, at 1.7 and 2.6 times the measured."}, "notes": ["BoltzTraP2 interpolated the bands from 1887 irreducible k-points. The sums over the Fermi surface are at 300 K, without spin–orbit coupling. The plasma frequency is Drude's, unscreened. All electrons are taken to have one mean free path λ, which isn't calculated. Correlations that make electrons heavier are left out."], "caution": "The crystal's structure or ground state is in some doubt; see the notes after the results.", "values": {"plasma_frequency_eV": 3.8, "rms_fermi_velocity_1e5_m_per_s": 5.07, "resistivity_times_mean_free_path_1e-16_ohm_m2": 18.5, "lowest_plasma_frequency_eV": 3.8, "highest_plasma_frequency_eV": 3.82, "resistivity_times_mean_free_path_along_best_axis_1e-16_ohm_m2": 18.3, "resistivity_times_mean_free_path_along_worst_axis_1e-16_ohm_m2": 18.5}, "structure": {"cell": {"a": 5.675, "c": 9.285}, "sites": [["Ca", "1a", 0, 0, 0], ["Ca", "1a", 0, 0, 0.3647], ["Ca", "1b", "1/3", "2/3", 0.497], ["La", "1b", "1/3", "2/3", 0.8638], ["Al", "1c", "2/3", "1/3", 0.4255], ["Al", "1c", "2/3", "1/3", 0.9309], ["Al", "3d", 0.4973, 0.5027, 0.1821], ["Al", "3d", 0.836, 0.164, 0.6796]], "relaxed_in": "r²SCAN", "starting_structure": "a calculated one from the Alexandria database"}, "ground_state": {"method": "r²SCAN", "program": "dft", "energy_above_hull_meV_per_atom": 20, "magnetic_order": "none"}, "notes_on_the_results": {"notes": ["The plasma frequency is 3.80 eV in the ab plane and 3.82 along c, with a root mean square of 3.80. On their own k-mesh, these sums have 0.46 states per eV and atom at the Fermi level.", "The resistivity times λ is 18.5 × 10⁻¹⁶ Ω m² in the ab plane and 18.3 along c, with a harmonic mean of 18.5.", "The remaining notes are on the crystal's structure and ground state.", "Another structure of this formula, one built by analogy with a form of Ca₃GdAl₈, in space group R3m, lies 16 meV per atom below the crystal."]}, "run_times": {"this_property": ["r²SCAN single point with band energies, 9 runs (12 atoms, 240 k-points): from 10 s (bands at 40 k-points) to 59 s (bands at 1,887 k-points) on 16 vCPUs (AMD EPYC), summing to 3.4 min.", "BoltzTraP2, band interpolation and Boltzmann transport, 5 runs (12 atoms, 7 bands): from 3 s (40 irreducible k-points) to 22 s (1,887 irreducible k-points) on 4 vCPUs (AMD EPYC), summing to 42 s.", "Together these used 57 vCPU-minutes."]}}